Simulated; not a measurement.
{"formula": "FeNiP4", "space_group": "P2/m", "property": "relaxed structure and formation energy", "method": {"name": "r²SCAN", "program": "dft", "known_error": "On magnetic metals in our tests, it missed measured formation enthalpies by 0.08 eV per atom and volumes by 2% on average. Its competing phases and elements may have used any of our builds. Put on one zero, their energies agreed within 0.13 meV per atom in nine of ten, but about one magnetic run in fifty ended in another state."}, "notes": ["A learned potential took the relaxation's first steps, and DFT finished it. No distortion of lower symmetry was looked for, except any that an order of spins or orbitals brings, so the crystal may be unstable against one.", "The hull is built from a list of measured and predicted phases of these elements, in the same method. Most of those were relaxed by a learned potential and then loosely by DFT, which in a few left the potential's cell as it was.", "In our tests the cohesive energies of 22 transition metals missed by 0.4 eV per atom on average, and a compound carries its elements' errors in proportion.", "The states at the Fermi level are averaged over about 0.1 eV.", "A label such as P1 counts that element's sites, in the structure's order.", "The formation energy is relative to ferromagnetic bcc Fe, ferromagnetic fcc Ni and black P (measured enthalpies usually start from red P or else from white P, which lies higher).", "Our list of phases has no other structure of this formula, so none was compared.", "r²SCAN puts the magnetic metals Cr, Fe and Co too low in energy beside many of their compounds, so one that has been made can seem unstable, most of all where that element is among its competing phases. In our tests, the formation energies of CoSb, Co₂P, Zr₂Co, HfCo₂, FeGe, FeSi and Cr₃Si lay about 0.1 to 0.2 eV per atom above measured ones, but those of Pt's alloys with Cr or Fe (CrPt₃, FePt, FePt₃ and Fe₃Pt) lay about as far below.", "r²SCAN can give a metal moments that are too large, or that the real one lacks, and can choose the wrong order."], "caution": "Some of these results are doubtful; see the notes after them.", "structure": {"cell": {"a": 4.757, "b": 3.006, "c": 5.565, "beta": 90.17}, "sites": [["Fe", "1a", 0, 0, 0], ["Ni", "1h", 0.5, 0.5, 0.5], ["P", "2m", 0.175, 0, 0.3687], ["P", "2n", 0.3187, 0.5, 0.876]], "relaxed_in": "r²SCAN", "before_relaxation": {"source": "a calculated one from the Open Quantum Materials Database", "space_group": "P2/m", "cell": {"a": 4.793, "b": 2.974, "c": 5.577, "beta": 90.11}, "sites": [["Fe", "1a", 0, 0, 0], ["Ni", "1h", 0.5, 0.5, 0.5], ["P", "2m", 0.1733, 0, 0.3677], ["P", "2n", 0.3196, 0.5, 0.8754]]}}, "values": {"formation_energy_eV_per_atom": -0.42, "energy_above_hull_meV_per_atom": 15, "cohesive_energy_eV_per_atom": 4.23, "band_gap_eV": 0.0, "states_at_fermi_level_per_eV_per_atom": 0.14, "unenhanced_sommerfeld_coefficient_mJ_per_K2_per_mol_of_atoms": 0.33, "density_g_per_cm3": 4.98, "volume_Å3_per_atom": 13.26, "magnetic_order": "antiferromagnetic", "kind_of_order_is_decided_in_this_method": false, "net_moment_μB_per_formula_unit": 0.0, "dimensions_of_bonding": 3, "is_polar": false, "nearest_neighbours_Å": {"Fe–P": 2.21, "P–P": 2.21, "Ni–P": 2.27}, "neighbours": {"Fe": "6 P (2 at 2.21 and 4 at 2.24 Å) [FeP₆ octahedron, angles 84 to 96°]", "Ni": "6 P at 2.27 Å [NiP₆ octahedron, angles 83 to 97°]", "P1": "1 Fe at 2.21 Å, 1 P at 2.22 Å and 2 Ni at 2.27 Å", "P2": "1 P at 2.21 Å, 2 Fe at 2.24 Å and 1 Ni at 2.27 Å"}, "shortest_distances_of_other_pairs_Å": {"Fe–Fe": 3.01, "Ni–Ni": 3.01, "Fe–Ni": 3.95}, "lowest_mixture_of_other_formulas": [{"formula": "FeP2", "space_group": "Pnnm", "share_of_atoms": 0.5, "formation_energy_eV_per_atom": -0.433, "structure_is_from": "the Materials Project"}, {"formula": "NiP2", "space_group": "Pnnm", "share_of_atoms": 0.5, "formation_energy_eV_per_atom": -0.436, "structure_is_by_analogy": true}], "energy_above_that_mixture_meV_per_atom": 15}, "notes_on_the_results": {"notes": ["Through its 6 P, Fe shares edges with 2 Fe, and corners with 8 Ni. Through its 6 P, Ni shares edges with 2 Ni, and corners with 8 Fe.", "The NiP₂ in the mixture lies 20 meV per atom below a measured form, which is in space group C2/c (COD 1526196).", "The relaxed crystal is itself among the listed phases, one from OQMD.", "The magnetic order is undecided, since the lowest states are too close to rank with confidence."]}, "run_times": {"relaxation_and_ground_state": ["The learned potential PET-OMat, first guess at the structure, which DFT may not use (6 atoms): 7 s on 4 vCPUs (AMD EPYC).", "r²SCAN single point, 10 runs (6 atoms): from 7 s (540 k-points, light settings) to 16 s (512 k-points, spin-polarised, light settings) on 4 vCPUs (AMD EPYC), summing to 2.0 min.", "r²SCAN single point, 21 runs (spin-polarised): from 8 s (12 atoms, 280 k-points, light settings) to 52 s (24 atoms, 288 k-points) on 16 vCPUs (AMD EPYC), summing to 6.4 min.", "r²SCAN relaxation, 6 runs (spin-polarised): from 13 s (6 atoms, 480 k-points, 7 steps) to 67 s (24 atoms, 288 k-points, 4 steps) on 16 vCPUs (AMD EPYC), summing to 3.3 min.", "r²SCAN single point with band energies (12 atoms, 576 k-points, bands at 370 k-points, spin-polarised): 32 s on 16 vCPUs (AMD EPYC).", "Together these used 2.9 vCPU-hours."]}}